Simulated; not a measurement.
{"formula": "CrNi2B4", "space_group": "Immm", "property": "electric field gradients and quadrupole couplings", "method": {"name": "r²SCAN", "program": "our DFT code", "known_error": "In our tests on 74 crystals, none a known magnet or with a U, 83 quadrupole couplings lay typically 10% from the measured ones, but small ones can be far off, and in four salts with nearly degenerate d orbitals Fe's Mössbauer splittings were mostly 1.6 to 3 times too large."}, "notes": ["The gradients are for atoms at rest. Vzz is the tensor's principal value of largest size. A coupling is the size of eQVzz/h, for the isotope's tabulated quadrupole moment Q (Stone, IAEA, INDC(NDS)-0833, 2021). A site's number counts its element's sites in the structure's order.", "The gradient at Ni is less sure than the known error says. In our repeats of gradients over 0.3 × 10²¹ V/m² that passed our other checks, our DFT code's and VASP's sizes differed by over a quarter at 17 of 48 sites of Ni and 12 of 44 of Ir, against 4% of all others.", "The gradients are those of the magnetic state, whose order, uneven filling of the orbitals or slight distortion can give a site a gradient or an asymmetry that the structure's symmetry forbids. Where it makes a site's atoms differ, the largest is given. An NQR line leaves out the hyperfine field of that order, which would split it.", "The remaining notes are on the crystal's structure and ground state.", "r²SCAN puts the magnetic metals Cr, Fe and Co too low in energy beside many of their compounds, so one that has been made can seem unstable, most of all where that element is among its competing phases.", "r²SCAN can give a metal moments that are too large, or that the real one lacks, and can choose the wrong order."], "caution": "Some of these results are doubtful; see the notes after them.", "values": {"sites": {"Cr": {"Vzz_1e21_V_per_m2": 0.62, "asymmetry": 0.27, "isotope": "53Cr", "quadrupole_coupling_size_MHz": 2.26, "highest_NQR_line_MHz": 1.15}, "Ni": {"Vzz_1e21_V_per_m2": 4.16, "asymmetry": 0.45, "isotope": "61Ni", "quadrupole_coupling_size_MHz": 16.3, "highest_NQR_line_MHz": 8.42}, "B1": {"Vzz_1e21_V_per_m2": 0.37, "asymmetry": 0.59, "Vzz_axis": "along a", "isotope": "11B", "quadrupole_coupling_size_MHz": 0.367, "highest_NQR_line_MHz": 0.194}, "B2": {"Vzz_1e21_V_per_m2": 0.54, "asymmetry": 0.54, "Vzz_axis": "along a", "isotope": "11B", "quadrupole_coupling_size_MHz": 0.528, "highest_NQR_line_MHz": 0.277}}}, "structure": {"cell": {"a": 2.99, "b": 2.946, "c": 12.463}, "sites": [["Cr", "2a", 0, 0, 0], ["Ni", "4j", 0.5, 0, 0.3109], ["B", "4i", 0, 0, 0.4308], ["B", "4j", 0.5, 0, 0.1437]], "relaxed_in": "r²SCAN", "starting_structure": "a calculated one, made by putting other elements into a structure from the Materials Project or the Crystallography Open Database and relaxing it with the learned potential PET-OMat"}, "ground_state": {"method": "r²SCAN", "program": "our DFT code", "energy_above_hull_meV_per_atom": 11, "magnetic_order": "antiferromagnetic"}, "notes_on_the_results": {"notes": ["By Löwdin's projections, B1's p orbital along the axis of Vzz holds 0.93 electrons, and the two across it 0.89 each on average; B2's p orbital along the axis of Vzz holds 0.89 electrons, and the two across it 0.92 each on average. These counts move charge from anions to cations, so they compare only between sites with like neighbours, and to about 0.03 electron. In our tests an imbalance of under 0.2 electron followed the gradient poorly.", "At Cr and Ni, a coarser mesh of k-points may change the gradient by up to a quarter, or by 0.04 × 10²¹ V/m² where it is small."]}, "run_times": {"this_property": ["Our DFT code, r²SCAN single point with electric field gradients, 2 runs (14 atoms, spin-polarised): 39 s (768 k-points) and 43 s (1,617 k-points) on 16 vCPUs (AMD EPYC).", "Our DFT code, r²SCAN single point (14 atoms, 768 k-points, spin-polarised): 40 s on 16 vCPUs (AMD EPYC).", "Together these used 33 vCPU-minutes."]}}